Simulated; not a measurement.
{"formula": "SnGe7Te8", "space_group": "R3m", "property": "relaxed structure and formation energy", "method": {"name": "r²SCAN+rVV10", "program": "dft", "known_error": "On compounds with a large volume per atom in our tests, it missed measured formation enthalpies by 0.06 eV per atom and volumes by 1.7% on average. Its competing phases and elements may have used one too. Put on one zero, their energies agreed within 0.13 meV per atom in nine of ten, but about one magnetic run in fifty ended in another state."}, "notes": ["A learned potential took the relaxation's first steps, and DFT finished it. No distortion of lower symmetry was looked for, except any that an order of spins or orbitals brings, so the crystal may be unstable against one.", "The values with spin–orbit coupling rest on a further run, with no atom moved. All the others leave it out.", "The hull is built from a list of measured and predicted phases of these elements, in the same method. Most of those were relaxed by a learned potential and then loosely by DFT, which in a few left the potential's cell as it was.", "A label such as Ge1 counts that element's sites, in the structure's order.", "The formation energy is relative to grey Sn, diamond Ge and trigonal Te.", "Our list of phases has no other structure of this formula, so none was compared."], "caution": "Some of these results are doubtful; see the notes after them.", "structure": {"cell": {"a": 8.415, "c": 21.837}, "sites": [["Sn", "3a", 0, 0, 0], ["Ge", "3a", 0, 0, 0.4979], ["Ge", "9b", 0.1672, 0.8328, 0.3267], ["Ge", "9b", 0.1662, 0.8338, 0.8279], ["Te", "3a", 0, 0, 0.2611], ["Te", "3a", 0, 0, 0.7614], ["Te", "9b", 0.1619, 0.8381, 0.5923], ["Te", "9b", 0.1685, 0.8315, 0.0964]], "relaxed_in": "r²SCAN+rVV10", "before_relaxation": {"source": "an ordered model of a disordered alloy, made by putting other elements into a structure from the Materials Project or the Crystallography Open Database and relaxing it with the learned potential PET-OMat", "space_group": "R3m", "cell": {"a": 8.511, "c": 22.256}, "sites": [["Sn", "3a", 0, 0, 0], ["Ge", "3a", 0, 0, 0.4978], ["Ge", "9b", 0.1674, 0.8326, 0.3265], ["Ge", "9b", 0.1667, 0.8333, 0.8273], ["Te", "3a", 0, 0, 0.2621], ["Te", "3a", 0, 0, 0.762], ["Te", "9b", 0.1614, 0.8386, 0.5932], ["Te", "9b", 0.1684, 0.8316, 0.0968]]}}, "values": {"formation_energy_eV_per_atom": -0.066, "energy_above_hull_meV_per_atom": 30, "cohesive_energy_eV_per_atom": 3.31, "band_gap_eV": 0.37, "density_g_per_cm3": 6.13, "volume_Å3_per_atom": 27.9, "magnetic_order": "none", "formation_energy_with_spin_orbit_eV_per_atom": -0.058, "band_gap_with_spin_orbit_eV": 0.35, "dimensions_of_bonding": 3, "is_polar": true, "nearest_neighbours_Å": {"Ge–Te": 2.81, "Sn–Te": 2.98}, "neighbours": {"Sn": "6 Te (3 at 2.98 and 3 at 3.23 Å) [SnTe₆ octahedron, angles 82 to 93°]", "Ge1": "6 Te (3 at 2.83 and 3 at 3.13 Å)", "Ge2 and Ge3": "6 Te (3 at 2.81 to 2.83 and 3 at 3.26 to 3.30 Å)", "Te1 and Te2": "6 Ge (3 at 2.82 to 2.83 and 3 at 3.27 to 3.28 Å)", "Te3": "5 Ge (2 at 2.81, 1 at 3.13 and 2 at 3.26 Å) and 1 Sn at 2.98 Å", "Te4": "5 Ge (3 at 2.83 and 2 at 3.30 Å) and 1 Sn at 3.23 Å"}, "lowest_mixture_of_other_formulas": [{"formula": "GeTe", "space_group": "R-3m", "share_of_atoms": 0.875, "formation_energy_eV_per_atom": -0.069, "structure_is_from": "Alexandria"}, {"formula": "SnTe", "space_group": "Fm-3m", "share_of_atoms": 0.125, "formation_energy_eV_per_atom": -0.283, "structure_is_from": "the Materials Project"}], "energy_above_that_mixture_meV_per_atom": 30}, "notes_on_the_results": {"notes": ["Through its 6 Te, Sn shares edges with 12 Ge, and corners with 6 Ge. Through its 6 Te, Ge1 shares edges with 12 Ge, and corners with 6 Sn. Through their 6 Te, Ge2 and Ge3 each share edges with 2 Sn and 10 Ge, and corners with 6 Ge (Ge–Te–Ge 167 to 171°).", "No moments survive from a start with parallel spins.", "Whether the band gap is direct is left open, since the calculated cell is nearly 8 copies of a smaller one, whose bands it folds together.", "Spin–orbit coupling changes the gap by at most a third, and on average narrows the direct gaps by under a third of the least one, so the bands are taken not to be inverted by it.", "In r²SCAN+rVV10, a gap as narrow as this crystal's is often half the real one, or less."]}, "run_times": {"relaxation_and_ground_state": ["The learned potential PET-MAD, first guess at the structure, which DFT may not use (16 atoms): 12 s on 4 vCPUs (Intel Xeon).", "r²SCAN+rVV10 single point, 4 runs (16 atoms): from 12 s (3×3×3 k-mesh, light settings) to 28 s (25 k-points, spin-polarised) on 4 vCPUs (Intel Xeon), summing to 74 s.", "r²SCAN+rVV10 relaxation (16 atoms, 50 k-points, 8 steps): 86 s on 4 vCPUs (Intel Xeon Platinum 8488C).", "r²SCAN+rVV10 relaxation (16 atoms, 108 k-points, 6 steps): 4 s on one H100 GPU.", "r²SCAN+rVV10 single point with band energies, 2 runs (16 atoms, 4×4×4 k-mesh): 20 s (bands at 14 k-points) and 44 s (bands at 50 k-points) on 4 vCPUs.", "r²SCAN+rVV10 single point with band energies (16 atoms, 4×4×4 k-mesh, bands at 3 k-points): 6 s on 16 vCPUs (AMD EPYC).", "r²SCAN+rVV10+SOC single point with band energies, 2 runs (16 atoms, 3×3×3 k-mesh): 17 s (bands at 9 k-points) and 39 s (with a search for the band edges over many further k-points) on 16 vCPUs.", "Together these used 32 vCPU-minutes and 4 s of an H100."]}}